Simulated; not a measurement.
{"formula": "CoRuIr2", "space_group": "P4/mmm", "property": "magnetic moments under pressure", "method": {"name": "r²SCAN, from cells of slightly less and more volume with the shape and atoms relaxed, at 0 K", "program": "dft", "known_error": "In our tests of r²SCAN on three strongly magnetic metals, the net moment's fall with pressure was within 12% of the measured one in two of them, but three times too small in YFe₂, and in 29 crystals whose d ln m/d ln V was 1 or more, another meta-GGA found no magnetic order in half, and typically differed by a factor of two in the rest."}, "notes": ["The values leave out spin–orbit coupling.", "The remaining notes are on the crystal's structure and ground state.", "r²SCAN puts the magnetic metals Cr, Fe and Co too low in energy beside many of their compounds, so one that has been made can seem unstable, most of all where that element is among its competing phases.", "r²SCAN can give a metal moments that are too large, or that the real one lacks, and can choose the wrong order."], "structure": {"cell": {"a": 2.692, "c": 7.323}, "sites": [["Co", "1a", 0, 0, 0], ["Ru", "1b", 0, 0, 0.5], ["Ir", "2h", 0.5, 0.5, 0.2424]], "relaxed_in": "r²SCAN", "starting_structure": "a calculated one from the Alexandria database"}, "values": {"log_moment_slope_with_log_volume": 1.84, "hydrostatic_bulk_modulus_GPa": 309}, "ground_state": {"method": "r²SCAN", "program": "dft", "energy_above_hull_meV_per_atom": 44, "magnetic_order": "ferromagnetic"}, "notes_on_the_results": {"notes": ["With 2% less and more volume (steps of 0.02 in ln V), and the shape and atoms relaxed, in the same magnetic order, the pressure changes by +6.48 and −5.86 GPa, which is a bulk modulus of 309 GPa. Each 1% of volume changes a by 0.32% and c by 0.36%.", "The integral of the spin density's size, which is 0.76 μB per atom, changes by −3.75% when squeezed and by +3.61% when stretched, so d ln m/d ln V is 1.84. The net moment changes by −0.053 and +0.051 μB per formula unit."]}, "run_times": {"this_property": ["r²SCAN relaxation in a fixed cell, 7 runs (4 atoms, 3,888 k-points, spin-polarised): from 9 s (1 step) to 47 s (3 steps) on 16 vCPUs, summing to 2.4 min."]}}